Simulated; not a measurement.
{"formula": "Bi2OS2", "space_group": "Ibam", "property": "spin–orbit splittings at the band edges", "method": {"name": "r²SCAN with spin–orbit coupling", "program": "dft", "known_error": "In our tests on 11 semiconductors with no atom heavier than tellurium, r²SCAN's split-off energies were typically 5% under the measured ones (in Carrier and Wei, arXiv:cond-mat/0403409), while its gaps are usually too narrow, and its spin splittings have had only one test against measurement (Sakano et al., arXiv:1205.3005)."}, "notes": ["The bands, and so the gap, were made self-consistent with spin–orbit coupling, with no atom moved.", "The crystal has an inversion, which with time reversal keeps every level twofold, so no band's spins are split.", "Coordinates of k are in the reciprocal axes of the conventional cell.", "The remaining notes are on the crystal's structure and ground state.", "Without spin–orbit coupling, the gap in r²SCAN+rVV10 of a compound of Pb, Bi or Po can be far wider than the real one, as it is in PbTe and Bi₂Te₃.", "With spin–orbit coupling a gap in r²SCAN+rVV10 is usually too narrow, so it needn't be nearer the real one than the gap without."], "caution": "The crystal's structure or ground state is in some doubt; see the notes after the results.", "structure": {"cell": {"a": 6.828, "b": 11.128, "c": 5.698}, "sites": [["Bi", "8j", 0.2225, 0.0954, 0], ["O", "4a", 0, 0, 0.25], ["S", "8j", 0.1516, 0.3691, 0]], "relaxed_in": "r²SCAN+rVV10", "starting_structure": "a calculated one from the Alexandria database"}, "values": {"r²SCAN_gap_without_the_coupling_eV": 1.56, "r²SCAN_gap_with_the_coupling_eV": 1.09, "valence_top_at": "near k = (0.01, 0.01, 0.62)", "conduction_bottom_at": "near k = (0.53, 0.01, 0.45)", "valence_spin_splitting_meV": 0, "valence_spin_splitting_coefficient_α_eV_Å": 0, "conduction_spin_splitting_meV": 0, "conduction_spin_splitting_coefficient_α_eV_Å": 0}, "measured": ["Measured on Bi2OS2 (tetragonal layered, CeOBiS2 type, P4/nmm): band gap 0.99 eV (powder, diffuse reflectance).", "Measured on Bi2S2O (P4/nmm): optical gap 0.99 eV (from a Tauc plot that assumes a direct transition, at an unstated temperature, by diffuse reflectance, on a powder)."], "ground_state": {"method": "r²SCAN+rVV10", "program": "dft", "energy_above_hull_meV_per_atom": 78, "magnetic_order": "none"}, "notes_on_the_results": {"notes": ["Without the coupling, neither edge is a threefold level that lies clear of the other bands, so no split-off energy is given.", "The remaining notes are on the crystal's structure and ground state.", "The crystal lies 78 meV per atom above another structure of this formula, one from the Materials Project in space group P4/nmm."]}, "run_times": {"this_property": ["r²SCAN single point, 2 runs (10 atoms): 7 s (48 k-points) and 10 s (200 k-points) on 4 vCPUs (AMD EPYC).", "r²SCAN single point with band energies, 3 runs (10 atoms, 48 k-points): from 11 s (bands at 45 k-points) to 15 s (bands at 66 k-points) on 4 vCPUs (AMD EPYC), summing to 39 s.", "r²SCAN+SOC single point with band energies (10 atoms, 48 k-points, with a search for the band edges over many further k-points): 13 s on 16 vCPUs (AMD EPYC).", "Together these used 7.2 vCPU-minutes."]}}